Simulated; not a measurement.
{"reaction": "MoI4 + SiH4 → MoHI3 + SiH3I", "what": "Exchange of I in molybdenum tetraiodide with SiH4, giving the hydride and SiH3–I, in the gas", "about": "Each species is calculated as one uncharged molecule in vacuum, in its lowest form found, whatever its form in a real solid, liquid or vapour. Molecules are chosen to fill series, and some have never been made.", "series": ["Exchange of X in MoX4 with SiH4, giving the hydride and SiH3–X, in the gas", "Exchange of I in MoI4 with a co-reactant, in the gas"], "method": {"program": "The DFT code, in Gaussian basis sets, with all electrons and scalar relativity (X2C).", "structures": "Shapes, conformers and spins were searched with the learned potential OrbMol-v2. The lowest few of each spin were then relaxed in PBE0-D3(BJ), which also gave the harmonic vibrations. That used x2c-TZVPPall on C and H, and the energies' basis on other atoms.", "energies": "Single points on those structures, each with a search for lower electronic states, in x2c-TZVPPall (quadruple zeta from K on) with added diffuse functions, and with no counterpoise correction. Open shells are unrestricted, and so is a singlet where that lowers it. Each species has the spin that is lowest in ωB97M-V, which is the main method. ωB97M(2) is a double hybrid. Its second-order term can fail badly for a partly filled d shell, above all in the first row.", "CCSD(T)": "On restricted Hartree–Fock orbitals, in x2c-TZVPPall, plus MP2's change on going to x2c-QZVPPall with added diffuse functions. Hf to Hg instead have cc-pwCVTZ-PP and cc-pwCVQZ-PP, with core potentials. The valence is correlated, with any shells just under it, and the rest is frozen. It isn't extrapolated to a complete basis.", "thermal_terms": "An ideal gas at 1 bar, of rigid rotors with PBE0-D3(BJ)'s unscaled harmonic vibrations. The entropy of modes under about 100 cm⁻¹ is damped by Grimme's formula. Only one conformer counts, so entropies and free energies of floppy molecules are rough. All the methods share these terms, and the spin–orbit shift.", "charges_and_bond_orders": "Intrinsic charges and spin populations come from the DFT code's own form of intrinsic atomic orbitals, and bond orders are Wiberg–Mayer indices in similar orbitals.", "spin_orbit_coupling": "Its shift is that of self-consistent two-component PBE0, in a triple-zeta basis with spin–orbit core potentials on heavy atoms. A light degenerate radical has its first-order lowering instead, and a free F, Cl or Br atom has its hydride's shift plus that lowering (an atom's from the DFT code's built-in PBE atom)."}, "check_against_measurements": "This reaction counts as unchecked, as the check had too few cases like it. On 30 measured exchange enthalpies (nearly all the mean, per ligand, of replacing all of a centre's halides, methyls or hydrides with HF or water), ωB97M-V is off by a mean of 5 kJ/mol (11%), and passes the marks that were set beforehand.", "check_of_the_search": "Of 139 random reactions that were searched again, with 2.5 times the effort and other random starts, 0 of 263 species and 2 of 32 saddles came out over 4 kJ/mol lower. The largest fall in a barrier was 41 kJ/mol (13%). The reaction enthalpies moved by a mean of 0.1 kJ/mol (0.04%). That leaves out 1 whose repeat hadn't ended.", "products_less_reactants": {"enthalpy_at_298_K_kJ_per_mol": {"ωB97M-V": 46.7, "PBE0-D3(BJ)": 58.0, "r²SCAN-D4": 63.7, "ωB97M(2)": 71.1, "CCSD(T)": 58.5}, "agreement": "The 5 values agree on its sign. They span 24 kJ/mol, or 52% of ωB97M-V's.", "its_parts_kJ_per_mol": {"ωB97M-V electronic energy": 49.0, "spin–orbit shift": 0.6, "PBE0-D3(BJ) zero-point energy": -0.5, "heating to 298 K": -2.5}, "PBE0-D3(BJ)_entropy_at_298_K_J_per_mol_K": 41, "ωB97M-V_Gibbs_energy_at_1_bar_kJ_per_mol": {"298 K": 34, "500 K": 24, "700 K": 13}, "D3(BJ)_dispersion's_part_of_PBE0's_value_kJ_per_mol": 7.8}, "barrier": {"path": "One step, in the reactant's spin, in which one molecule of silane passes a hydrogen to the centre and takes the ligand, through a four-membered ring. No other mechanism was searched, and one may be faster. Oxidative addition followed by reductive elimination, a common path on a centre with d electrons to spare, wasn't searched.", "search": "It's the lowest found in 16 tries with the learned potential OrbMol-v2, refined in PBE0-D3(BJ). It was followed downhill to both sides in PBE0-D3(BJ) too.", "check_against_measurements": "This kind of step is unchecked, as the check had no such case. A check on 9 measured activation energies (of β-hydride elimination from alkyls of B, Al and Ga, and of the decay of SiH4, Si2H6 and GeH4) missed its marks, as only 5 gave a saddle in PBE0. With ωB97M-V added for such saddles, 9 of the same cases give one, and ωB97M-V is off by a mean of 10 kJ/mol (6.3%), and most on Si2H6, whose saddle lies under its products. Its changes between like molecules are 83% off, and too few are clear for a verdict.", "from_the_separate_reactants_to_the_saddle_without_tunnelling": {"enthalpy_at_298_K_kJ_per_mol": {"ωB97M-V": 85.1, "PBE0-D3(BJ)": 71.3, "r²SCAN-D4": 91.9, "ωB97M(2)": 89.0, "CCSD(T)": 86.3}, "agreement": "The 5 values agree on its sign. They span 21 kJ/mol, or 24% of ωB97M-V's.", "its_parts_kJ_per_mol": {"ωB97M-V electronic energy": 87.0, "spin–orbit shift": -4.2, "PBE0-D3(BJ) zero-point energy": 6.4, "heating to 298 K": -4.0}, "PBE0-D3(BJ)_entropy_at_298_K_J_per_mol_K": -137, "ωB97M-V_Gibbs_energy_at_1_bar_kJ_per_mol": {"298 K": 126, "500 K": 154, "700 K": 182}, "D3(BJ)_dispersion's_part_of_PBE0's_value_kJ_per_mol": -23.9}, "saddle_in_PBE0-D3(BJ)": {"imaginary_wavenumber_cm⁻¹": 238, "breaking": [{"bond": "Si–H", "length_Å": 1.619, "order": 0.51}, {"bond": "Mo–I", "length_Å": 2.817, "order": 0.56}], "forming": [{"bond": "Mo–H", "length_Å": 1.827, "order": 0.33}, {"bond": "I–Si", "length_Å": 2.925, "order": 0.36}], "moving_hydrogen's_intrinsic_charge_e": -0.1, "centre's_intrinsic_charge_e": 0.62, "atoms_Å": "Mo 0.000 0.000 0.000; I 0.604 -2.391 -0.838; I 1.338 1.200 -2.169; I 1.744 0.838 1.722; I -1.939 -0.377 1.761; Si -1.558 1.107 -1.776; H -0.857 1.566 -0.391; H -2.802 1.790 -1.344; H -1.539 -0.360 -1.317; H -1.496 1.152 -3.248"}}, "rates": {"method": "Transition-state theory for this one path, with no tunnelling or recrossing, for a free precursor molecule in 100 Pa of the co-reactant. It's capped where the step or its reverse would outrun the collisions of hard spheres 5 Å across. Oxidative addition followed by reductive elimination, a common path on a centre with d electrons to spare, wasn't searched. It's the forward rate alone, in the high-pressure limit, so a small molecule at a reactor's pressure can be far slower, and a surface far faster. The rates aren't checked against measurements, and an error of 10 kJ/mol changes one 8-fold at 300 °C. The methods share their entropies, whose error can be tenfold too, and isn't in the spread.", "200 °C": {"log10_of_the_rate_per_s": {"ωB97M-V": -6.6, "PBE0-D3(BJ)": -5.1, "r²SCAN-D4": -7.4, "ωB97M(2)": -7.0, "CCSD(T)": -6.7}, "spread_across_methods_in_powers_of_ten": 2.3, "in_ωB97M-V": {"set_by": "the saddle", "ΔH_kJ_per_mol": 85, "log10_of_the_prefactor_of_exp(−ΔH/RT)_per_s": 2.8}}, "300 °C": {"log10_of_the_rate_per_s": {"ωB97M-V": -4.9, "PBE0-D3(BJ)": -3.6, "r²SCAN-D4": -5.5, "ωB97M(2)": -5.3, "CCSD(T)": -5.0}, "spread_across_methods_in_powers_of_ten": 1.9, "in_ωB97M-V": {"set_by": "the saddle", "ΔH_kJ_per_mol": 86, "log10_of_the_prefactor_of_exp(−ΔH/RT)_per_s": 2.9}}, "400 °C": {"log10_of_the_rate_per_s": {"ωB97M-V": -3.7, "PBE0-D3(BJ)": -2.6, "r²SCAN-D4": -4.2, "ωB97M(2)": -4.0, "CCSD(T)": -3.8}, "spread_across_methods_in_powers_of_ten": 1.6, "in_ωB97M-V": {"set_by": "the saddle", "ΔH_kJ_per_mol": 87, "log10_of_the_prefactor_of_exp(−ΔH/RT)_per_s": 3.0}}}, "species": [{"species": "MoI4", "name": "molybdenum tetraiodide", "formula": "I4Mo", "spin": "triplet", "⟨S²⟩_in_ωB97M-V": 2.028, "spins_tried": ["singlet", "triplet"], "electronic_energies_of_other_low_spins_over_this_one_kJ_per_mol": {"broken-symmetry singlet (a mixture of spins, with ⟨S²⟩ = 1.01 in ωB97M-V)": {"ωB97M-V": 30.4, "PBE0-D3(BJ)": 32.7, "r²SCAN-D4": 37.2, "ωB97M(2)": 27.2}}, "starts_relaxed": {"by the learned potential": 22, "by DFT, until clearly higher": 10}, "in_PBE0-D3(BJ)": {"bonds_to_the_centre": [{"ligand": "I", "count": 4, "distances_Å": {"Mo–I": 2.566}, "bond_order": 1.09, "relaxed_force_constant_N_per_m": 193, "ligand's_intrinsic_charge_e": -0.17}], "angles_degrees": {"I–Mo–I": [109, 110]}, "centre's_charge_e": {"intrinsic": 0.68, "Bader": 1.24}, "centre's_intrinsic_spin_population": 1.81, "dipole_moment_D": 0.0, "highest_filled_level_eV": -6.75, "orbital_gap_eV": 3.11, "zero_point_energy_kJ_per_mol": 7.3, "entropy_at_298_K_J_per_mol_K": 429, "strongest_harmonic_infrared_bands_[cm⁻¹,km/mol]": [[267, 116]], "atoms_Å": "Mo 0.000 0.000 0.000; I 0.612 -2.488 0.137; I 0.106 0.773 -2.445; I 1.658 1.369 1.400; I -2.376 0.349 0.904"}}, {"species": "SiH4", "name": "silane", "formula": "H4Si", "smiles": "[SiH4]", "spin": "singlet"}, {"species": "MoHI3", "name": "hydridotriiodomolybdenum", "formula": "HI3Mo", "spin": "triplet", "⟨S²⟩_in_ωB97M-V": 2.026, "spins_tried": ["singlet", "triplet"], "electronic_energies_of_other_low_spins_over_this_one_kJ_per_mol": {"broken-symmetry singlet (a mixture of spins, with ⟨S²⟩ = 1.00 in ωB97M-V)": {"ωB97M-V": 35.3, "PBE0-D3(BJ)": 35.5, "r²SCAN-D4": 36.8, "ωB97M(2)": 32.6}}, "starts_relaxed": {"by the learned potential": 22, "by DFT, until clearly higher": 10}, "in_PBE0-D3(BJ)": {"bonds_to_the_centre": [{"ligand": "H", "count": 1, "distances_Å": {"Mo–H": 1.65}, "bond_order": 0.89, "relaxed_force_constant_N_per_m": 230, "ligand's_intrinsic_charge_e": -0.11}, {"ligand": "I", "count": 3, "distances_Å": {"Mo–I": 2.563}, "bond_order": 1.09, "relaxed_force_constant_N_per_m": 192, "ligand's_intrinsic_charge_e": -0.19}], "angles_degrees": {"H–Mo–I": [97], "I–Mo–I": [118]}, "centre's_charge_e": {"intrinsic": 0.67, "Bader": 1.26}, "centre's_intrinsic_spin_population": 2.0, "dipole_moment_D": 0.55, "highest_filled_level_eV": -6.84, "orbital_gap_eV": 3.12, "zero_point_energy_kJ_per_mol": 21.9, "entropy_at_298_K_J_per_mol_K": 403, "strongest_harmonic_infrared_bands_[cm⁻¹,km/mol]": [[274, 59], [400, 57], [2001, 33]], "atoms_Å": "Mo 0.000 0.000 0.000; H 0.396 -1.599 0.091; I 0.245 0.258 -2.538; I 1.877 0.888 1.503; I -2.361 -0.188 0.980"}}, {"species": "SiH3I", "name": "iodosilane", "formula": "H3ISi", "spin": "singlet", "starts_relaxed": {"by the learned potential": 16, "by DFT, until clearly higher": 3}, "in_PBE0-D3(BJ)": {"bonds_to_the_centre": [{"ligand": "H", "count": 3, "distances_Å": {"Si–H": 1.48}, "bond_order": 0.94, "relaxed_force_constant_N_per_m": 289, "ligand's_intrinsic_charge_e": -0.11}, {"ligand": "I", "count": 1, "distances_Å": {"Si–I": 2.44}, "bond_order": 1.01, "relaxed_force_constant_N_per_m": 189, "ligand's_intrinsic_charge_e": -0.18}], "angles_degrees": {"H–Si–H": [110], "H–Si–I": [108]}, "centre's_charge_e": {"intrinsic": 0.5, "Bader": 2.59}, "dipole_moment_D": 1.17, "highest_filled_level_eV": -7.75, "orbital_gap_eV": 6.81, "zero_point_energy_kJ_per_mol": 66.1, "entropy_at_298_K_J_per_mol_K": 271, "strongest_harmonic_infrared_bands_[cm⁻¹,km/mol]": [[364, 26], [898, 351], [939, 84], [2236, 64], [2254, 135]], "atoms_Å": "Si 0.000 0.000 0.000; H -0.075 -1.368 -0.560; H -1.355 0.510 0.305; H 0.696 0.907 -0.940; I 1.277 -0.087 2.078"}}], "run_times": ["search over shapes, conformers and spins, with the learned potential OrbMol-v2, 4 runs (5 atoms): 10 to 24 s each on 4 vCPUs (AMD EPYC).", "PBE0-D3(BJ) relaxations and vibrations, in the DFT code, 2 runs (5 atoms): 4,170 to 4,663 s each on 8 vCPUs (AMD EPYC).", "single points in four functionals, with PBE0's charges and bond orders, in the DFT code, 5 runs (5 to 10 atoms): 119 to 588 s each on 8 vCPUs (AMD EPYC).", "PBE0-D3(BJ) relaxations and vibrations, in the DFT code, 2 runs (5 atoms): 10 to 55 s each on 4 vCPUs (AMD EPYC).", "single points in four functionals, with PBE0's charges and bond orders, in the DFT code, 2 runs (5 atoms): 12 to 19 s each on 4 vCPUs (AMD EPYC).", "PBE0 single points without and with spin–orbit coupling, in the DFT code, 4 runs (5 atoms): 2 to 157 s each on 4 vCPUs (AMD EPYC).", "CCSD(T) in a triple-zeta basis, and MP2 in a quadruple-zeta one, in the DFT code, in which at least one calculation stopped for want of memory (5 atoms): 712 s on 16 vCPUs (AMD EPYC).", "CCSD(T) in a triple-zeta basis, and MP2 in a quadruple-zeta one, in the DFT code (5 atoms): 1,129 s on 32 vCPUs (AMD EPYC).", "CCSD(T) in a triple-zeta basis, and MP2 in a quadruple-zeta one, in the DFT code (5 atoms): 5 s on 4 vCPUs (AMD EPYC).", "CCSD(T) in a triple-zeta basis, and MP2 in a quadruple-zeta one, in the DFT code (5 atoms): 653 s on 16 vCPUs (AMD EPYC).", "CCSD(T) in a triple-zeta basis, and MP2 in a quadruple-zeta one, in the DFT code (5 atoms): 5 s on 8 vCPUs (AMD EPYC).", "search for the saddle point, with the learned potential OrbMol-v2 (10 atoms): 96 s on 4 vCPUs (AMD EPYC).", "PBE0-D3(BJ) saddle search and vibrations, in the DFT code (10 atoms): 2,068 s on 8 vCPUs (AMD EPYC).", "PBE0 single points without and with spin–orbit coupling, in the DFT code (10 atoms): 174 s on 8 vCPUs (AMD EPYC).", "CCSD(T) in a triple-zeta basis, and MP2 in a quadruple-zeta one, in the DFT code (10 atoms): 195 s on one H200."]}